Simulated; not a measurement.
{"formula": "TiMoN2", "space_group": "P4/mmm", "property": "thermal expansion", "method": {"name": "harmonic phonons by finite displacements in r²SCAN", "program": "Our DFT code for the forces and phonopy 4.13 for the interpolation, with our own scripts for the force constants and sums", "known_error": "In our tests of r²SCAN, 11 of 136 crystals with a measured structure had an imaginary mode, and in 7 crystals whose lowest mode was at 20i to 73i cm⁻¹, VASP's lay within 9 cm⁻¹ of it."}, "notes": ["The electrons are smeared by 0.15 eV, which weakens any anomaly that comes from the Fermi surface.", "The k-points can move a metal's low modes far: in our tests a denser mesh raised one by half in one metal, and made a large imaginary one real in another.", "The spectrum is that of this magnetic state, and weak moments that the real metal lacks could hide an instability."], "caution": "Some of these results are doubtful; see the notes after them.", "structure": {"cell": {"a": 3.03, "c": 4.3}, "sites": [["Ti", "1a", 0, 0, 0], ["Mo", "1d", 0.5, 0.5, 0.5], ["N", "1b", 0, 0, 0.5], ["N", "1c", 0.5, 0.5, 0]], "relaxed_in": "r²SCAN", "starting_structure": "an ordered model of a disordered alloy, made by putting other elements into a structure from the Materials Project or the Crystallography Open Database and relaxing it with the learned potential PET-OMat"}, "values": {"mean_linear_expansion_at_300_K_1e-6_per_K": null}, "ground_state": {"method": "r²SCAN", "program": "our DFT code", "energy_above_hull_meV_per_atom": 195, "magnetic_order": "antiferromagnetic"}, "notes_on_the_results": {"notes": ["No expansion was calculated, since the quasi-harmonic approximation needs every phonon to be real.", "The imaginary modes weren't calculated again with more k-points, although too few can make one where the bands are steep.", "There are imaginary modes at 5 of the 8 wavevectors that were calculated. The lowest calculated mode is 272i cm⁻¹ at M. It has 80% of its kinetic energy on Mo and 19% on N, and moves the atoms mostly perpendicular to c. N moves furthest. So in r²SCAN the crystal would distort at 0 K, but that functional can invent such a mode in a magnetic metal. In our test it gave a stable ferromagnet (hcp Co) a mode of about 250i cm⁻¹ in two codes, where PBEsol has a real one at 266 cm⁻¹.", "The remaining notes are on the crystal's structure and ground state.", "Only some starts reach its moments, and DFT often gives such a metal moments that the real one lacks, so this one's may not be real."]}, "run_times": {"this_property": ["Our DFT code, r²SCAN single point, 23 runs (spin-polarised): from 10 s (8 atoms, 2,000 k-points) to 3.4 min (16 atoms, 1,000 k-points) on 16 vCPUs, summing to 38 min.", "phonopy, phonon spectrum and thermal properties from given force constants (4 atoms): 2 s on 4 vCPUs (AMD EPYC).", "phonopy, phonon density of states from given force constants (4 atoms): 2 s on 4 vCPUs (AMD EPYC).", "Together these used 10 vCPU-hours."]}}